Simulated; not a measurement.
{"formula": "CaSn3S4", "space_group": "Pm", "property": "electric field gradients and quadrupole couplings", "method": {"name": "r²SCAN+rVV10", "program": "dft", "known_error": "In our tests on 74 crystals, 83 quadrupole couplings of various elements lay typically 10% from the measured ones, and within 25% four times in five, though small ones can be far off."}, "notes": ["The gradients are for atoms at rest. Vzz is the tensor's principal value of largest size. A coupling is the size of eQVzz/h, for the isotope's tabulated quadrupole moment Q (Stone, IAEA, INDC(NDS)-0833, 2021). A site's number counts its element's sites in the structure's order.", "Spin–orbit coupling is left out, which can move the gradients at and beside Sn. In our tests it moved some heavy elements' by next to nothing, and Bi's in Bi₂Se₃ by over half."], "caution": "The crystal's structure or ground state is in some doubt; see the notes after the results.", "structure": {"cell": {"a": 4.204, "b": 4.015, "c": 11.444, "beta": 95.91}, "sites": [["Ca", "1a", 0, 0, 0], ["Sn", "1a", 0.1316, 0, 0.5137], ["Sn", "1b", 0.4754, 0.5, 0.745], ["Sn", "1b", 0.6082, 0.5, 0.2507], ["S", "1a", 0.1772, 0, 0.2558], ["S", "1a", 0.8878, 0, 0.7561], ["S", "1b", 0.4915, 0.5, 0.9761], ["S", "1b", 0.7225, 0.5, 0.4786]], "relaxed_in": "r²SCAN+rVV10", "starting_structure": "a calculated one from the Open Quantum Materials Database"}, "values": {"sites": {"Ca": {"Vzz_1e21_V_per_m2": -1.02, "asymmetry": 0.26, "isotope": "43Ca", "quadrupole_coupling_size_MHz": 1.01, "highest_NQR_line_MHz": 0.215}, "Sn1": {"Vzz_1e21_V_per_m2": 13.9, "asymmetry": 0.53}, "Sn2": {"Vzz_1e21_V_per_m2": -10.8, "asymmetry": 0.34}, "Sn3": {"Vzz_1e21_V_per_m2": -7.82, "asymmetry": 0.03}, "S1": {"Vzz_1e21_V_per_m2": -4.04, "asymmetry": 0.15, "Vzz_axis": "towards a neighbouring Ca", "isotope": "33S", "quadrupole_coupling_size_MHz": 6.78, "highest_NQR_line_MHz": 3.41}, "S2": {"Vzz_1e21_V_per_m2": -6.56, "asymmetry": 0.43, "Vzz_axis": "towards a neighbouring Ca", "isotope": "33S", "quadrupole_coupling_size_MHz": 11.0, "highest_NQR_line_MHz": 5.67}, "S3": {"Vzz_1e21_V_per_m2": 7.31, "asymmetry": 0.22, "Vzz_axis": "along c (towards a neighbouring Sn)", "isotope": "33S", "quadrupole_coupling_size_MHz": 12.3, "highest_NQR_line_MHz": 6.18}, "S4": {"Vzz_1e21_V_per_m2": -3.4, "asymmetry": 0.64, "Vzz_axis": "at 48° to its shortest bond (to Sn)", "isotope": "33S", "quadrupole_coupling_size_MHz": 5.71, "highest_NQR_line_MHz": 3.04}}}, "ground_state": {"method": "r²SCAN+rVV10", "program": "dft", "energy_above_hull_meV_per_atom": 56, "magnetic_order": "none"}, "notes_on_the_results": {"notes": ["By Löwdin's projections, S1's p orbital along the axis of Vzz holds 1.66 electrons, and the two across it 1.51 each on average; S2's p orbital along the axis of Vzz holds 1.69 electrons, and the two across it 1.50 each on average; S3's p orbital along the axis of Vzz holds 1.45 electrons, and the two across it 1.70 each on average. These counts move charge from anions to cations, so they compare only between sites with like neighbours, and to about 0.03 electron. In our tests such counts followed large changes of a gradient, but not always those of about 10%.", "The remaining notes are on the crystal's structure and ground state.", "At its size, the gap in r²SCAN+rVV10 is typically 20 to 40% too narrow, by our tests, and can be under half the real one."]}, "run_times": {"this_property": ["r²SCAN+rVV10 single point with electric field gradients (8 atoms, 196 k-points): 27 s on 4 vCPUs (AMD EPYC).", "r²SCAN+rVV10 single point (8 atoms, 196 k-points): 21 s on 4 vCPUs (AMD EPYC).", "Together these used 3.2 vCPU-minutes."]}}